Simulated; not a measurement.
{"formula": "Nb4CoAs", "space_group": "P4/mcc", "property": "plasma frequency and Fermi velocity", "method": {"name": "r²SCAN", "program": "The DFT code and BoltzTraP2 26.3.1", "known_error": "In our tests on 28 metals, its plasma frequencies missed the measured ones by 13% in the median and were mostly too high, most of all in the magnets Fe and FeSn, at 1.7 and 2.6 times the measured."}, "notes": ["BoltzTraP2 interpolated the bands from 1716 irreducible k-points. The sums over the Fermi surface are at 300 K, without spin–orbit coupling. The plasma frequency is Drude's, unscreened. All electrons are taken to have one mean free path λ, which isn't calculated. Correlations that make electrons heavier are left out.", "The remaining notes are on the crystal's structure and ground state.", "r²SCAN puts the magnetic metals Cr, Fe and Co too low in energy beside many of their compounds, so one that has been made can seem unstable, most of all where that element is among its competing phases."], "values": {"plasma_frequency_eV": 1.88, "rms_fermi_velocity_1e5_m_per_s": 2.19, "resistivity_times_mean_free_path_1e-16_ohm_m2": 33.5, "lowest_plasma_frequency_eV": 1.84, "highest_plasma_frequency_eV": 1.96, "resistivity_times_mean_free_path_along_best_axis_1e-16_ohm_m2": 31.9, "resistivity_times_mean_free_path_along_worst_axis_1e-16_ohm_m2": 34.4}, "structure": {"cell": {"a": 6.208, "c": 5.079}, "sites": [["Nb", "8m", 0.1478, 0.329, 0], ["Co", "2a", 0, 0, 0.25], ["As", "2c", 0.5, 0.5, 0.25]], "relaxed_in": "r²SCAN", "starting_structure": "a calculated one from the Alexandria database"}, "ground_state": {"method": "r²SCAN", "program": "dft", "energy_above_hull_meV_per_atom": 74, "magnetic_order": "none"}, "notes_on_the_results": {"notes": ["The plasma frequency is 1.84 eV in the ab plane and 1.96 along c, with a root mean square of 1.88. On their own k-mesh, these sums have 0.46 states per eV and atom at the Fermi level.", "The resistivity times λ is 34.4 × 10⁻¹⁶ Ω m² in the ab plane and 31.9 along c, with a harmonic mean of 33.5."]}, "run_times": {"this_property": ["r²SCAN single point with band energies (12 atoms, 250 k-points, bands at 48 k-points): 18 s on 4 vCPUs (AMD EPYC).", "r²SCAN single point with band energies, 9 runs (12 atoms, 250 k-points): from 8 s (bands at 115 k-points) to 25 s (bands at 320 k-points) on 16 vCPUs, summing to 2.6 min.", "BoltzTraP2, band interpolation and Boltzmann transport, 5 runs (12 atoms, 8 bands): from 3 s (48 irreducible k-points) to 20 s (1,716 irreducible k-points) on 4 vCPUs (Intel Xeon), summing to 36 s.", "Together these used 45 vCPU-minutes."]}}